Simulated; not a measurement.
{"formula": "Sr5CaSe6", "space_group": "C2/m", "property": "surface energy and band edges", "of": {"face": "(0 1 0)", "termination": "Sr2Se2, with SrCaSe2 at 2.17 Å beneath it as cut"}, "method": {"name": "r²SCAN+rVV10 on a slab, with HSE06 for the band edges that are marked so", "program": "dft", "known_error": "In our tests on ten faces, ionisation energies were on average 0.4 eV off in HSE06 and 0.8 in r²SCAN, and up to 1.1 and 1.7 too low (MgO), and seven faces' affinities 0.3 and 0.4 eV off on average, and up to 0.9 and 1.2; the surface energy is untested."}, "notes": ["The band edges are the crystal's own, and leave out the face's states in the gap.", "The cut breaks 14.8 Sr–Se (3.10 to 3.15 Å) bonds per nm², for the two new faces together.", "The slab is bare and stoichiometric. A learned potential (PET-OMat) chose its cut and starting positions, from which r²SCAN+rVV10 relaxed it, with its middle held. A reconstruction may have been missed.", "The remaining notes are on the crystal's structure and ground state.", "The gap in r²SCAN+rVV10 is typically 20 to 30% too narrow, by our tests."], "structure": {"cell": {"a": 7.581, "b": 13.13, "c": 7.579, "beta": 109.49}, "sites": [["Sr", "2a", 0, 0, 0], ["Sr", "4g", 0, 0.3324, 0], ["Sr", "4h", 0, 0.1665, 0.5], ["Ca", "2d", 0, 0.5, 0.5], ["Se", "4i", 0.256, 0, 0.7455], ["Se", "8j", 0.2449, 0.3369, 0.7457]], "relaxed_in": "r²SCAN+rVV10", "starting_structure": "a calculated one from the Alexandria database", "slab": {"atoms": 36, "thickness_A": 19.7, "surface_cell": {"a": 7.58, "b": 7.58, "gamma": 109.5}}}, "values": {"surface_energy_J_per_m2": 0.93, "ionisation_energy_eV": 4.71, "electron_affinity_eV": 2.14, "ionisation_energy_hse06_eV": 4.98, "electron_affinity_hse06_eV": 1.94, "gap_at_face_eV": 2.09, "filled_surface_states_above_valence_top_eV": 0.47, "tensile_surface_stress_averaged_over_directions_N_per_m": 0.5, "outer_atoms_move_out_from_slab_middle_A": {"Se": 0.01, "Sr": -0.16}}, "ground_state": {"method": "r²SCAN+rVV10", "program": "dft", "energy_above_hull_meV_per_atom": 8, "magnetic_order": "none"}, "run_times": {"this_property": ["The learned potential PET-OMat, first guess at the structure, which DFT may not use (12 atoms): 9 s on 4 vCPUs (AMD EPYC).", "The learned potential PET-OMat, screening and relaxations of candidate slabs, 3 runs (at most 128 atoms): from 31 s (1 face) to 3.9 min (17 faces) on 16 vCPUs (AMD EPYC), summing to 4.9 min.", "r²SCAN+rVV10 relaxation in a fixed cell, 6 runs (cell with vacuum, 4 steps): from 19 s (24 atoms, 9 k-points) to 60 s (72 atoms, 4 k-points) on 16 vCPUs (AMD EPYC), summing to 3.6 min.", "r²SCAN+rVV10 single point, 8 runs (cell with vacuum): from 12 s (24 atoms, 9 k-points) to 54 s (72 atoms, 6 k-points) on 16 vCPUs (AMD EPYC), summing to 4.0 min.", "r²SCAN+rVV10 single point, 4 runs: from 10 s (12 atoms, 36 k-points) to 18 s (24 atoms, 4 k-points, cell with vacuum) on 4 vCPUs (AMD EPYC), summing to 52 s.", "r²SCAN+rVV10 single point with band energies, 3 runs (cell with vacuum): from 39 s (36 atoms, 9 k-points, bands at 20 k-points) to 3.4 min (72 atoms, 6 k-points, bands at 14 k-points) on 16 vCPUs (AMD EPYC), summing to 6.2 min.", "r²SCAN+rVV10 single point with band energies (12 atoms, 3×3×3 k-mesh, bands at 1 k-point): 8 s on 4 vCPUs (AMD EPYC).", "HSE06 single point with band energies, 2 runs (12 atoms, 3×3×3 k-mesh): 25 s (bands at 1 k-point) and 30 s (bands at 3 k-points) on 16 vCPUs (AMD EPYC).", "HSE06 single point, 3 runs (cell with vacuum): from 32 s (24 atoms, 4 k-points) to 77 s (48 atoms, 2 k-points) on 16 vCPUs (AMD EPYC), summing to 2.9 min.", "Together these used 6.1 vCPU-hours.", "These runs were for 3 cuts of its faces together."]}}